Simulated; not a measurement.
{"material": "amorphous SiO₂/largely crystalline HfO₂ with an oxide layer of 50% W and 50% Zr, at 10.9×10¹⁴ cations/cm²", "family": "thinner and thicker dipole layers between amorphous silica and largely crystalline hafnia", "design": {"dopant": "Zr", "codopant": "W", "share": 50, "cations": 12}, "added_cations_1e14_per_cm2": {"W": 5.44, "Zr": 5.44}, "method": "Learned potentials made this structure. NEP89 quenched the two films, and PET-MAD relaxed them, and then, with every mass set to 25 u, melted the middle of the stack at 5000 K, held it at 3200 K for 4.5 ps, cooled it to 1400 K in 9 ps and then to 100 K, and relaxed it. r²SCAN at 500 eV (PAW, Γ point, dipole correction) then relaxed it for up to 12 steps, towards 0.12 eV/Å. Atoms tagged 0 stayed where the potentials put them, and those tagged 2 moved as one body. The undoped stacks' and crystalline oxides' values were calculated beforehand in the DFT code, with the same PAW files. A threshold shift is the vacuum step of a blank, which is the same stack with a layer of HfO₂, less this stack's. The blank's layer has as many cations as this one. What HSE06 adds to the blank is taken from a blank with eight. No cell was tested for whether bonds still join the silica to the hafnia.", "check_against_measurements": "At this dose the method failed its check. With La, Al and Y, mean shifts from the blank were 0.37 V off, where predicting no shift gives 0.29, though the three came out in the measured order. From the stack with no layer, which wasn't the check's zero, they were 0.20 V off. The measured values were interpolated or scaled from other doses, and the other elements and quantities are unchecked at this one. No measured shift was compared for W. No measured shift was compared for Zr.", "limits": "There is no silicon channel, gate metal or fixed charge, and the layer was put at the interface by hand. The potentials have no explicit long-range electrostatics. PET-MAD's energies favour large dipoles more than r²SCAN's do, so it probably exaggerates differences between layers. The slab's free faces can set its gap. The melt's height is fixed by an assumed volume for each oxide, which the added thickness mostly repeats.", "note": "This is one small glass. Its step scatters from glass to glass by 0.6 to 1.2 V, depending on the layer, so only the mean of many is a prediction. A state's shares are as the DFT code divides it among the atoms, and another division would give other shares.", "zero_of_the_shifts": "The blank only adds HfO₂ to HfO₂, which should shift nothing, yet its vacuum step lies 0.41 ± 0.05 V from that of the stack with no layer, for an unknown cause. So the zero of these shifts is unsure by about that much, and those from the blank were mostly more negative than the measured ones. This layer's mean shift is negative from the blank and positive from the stack with no layer, so the calculation doesn't show which way it moves a threshold.", "threshold_shift_of_all_cells_V": {"mean": -0.16, "standard_error": 0.068, "cells": 128, "mean_from_the_stack_with_no_layer": 0.25}, "r2SCAN": {"vacuum_step_hafnia_less_silica_eV": -2.101, "slab_gap_eV": 0.821, "highest_filled_state_shares": {"Si": 0.07, "O": 0.93, "Hf": 0.0, "Zr": 0.0, "W": 0.0}, "lowest_empty_state_shares": {"Si": 0.0, "O": 0.4, "Hf": 0.04, "Zr": 0.0, "W": 0.55}, "threshold_shift_V": 0.597, "largest_force_left_eV_per_angstrom": 0.09, "dopants": {"W": {"effective_coordination_number": 4.28, "oxygen_bond_angstrom": 1.818, "share_of_its_oxygens_on_Si": 0.08, "share_of_its_oxygens_on_Hf": 0.38}, "Zr": {"effective_coordination_number": 5.03, "oxygen_bond_angstrom": 2.07, "share_of_its_oxygens_on_Si": 0.29, "share_of_its_oxygens_on_Hf": 0.29}}, "Si_O_Si_bridges": 43, "oxygens_on_one_Si": 10, "O_O_bonds": 0}, "structure_from_the_learned_potentials": {"cell_angstrom": [10.5, 10.5, 32.0], "elements": "Si O Si O O O O O O Si O O Si O O O Si O O O Si O O O Si O O O O O Si O Si Si Si Si Si Si O O O O O Si Si O O O Si O O Si O Si Si O O Si O Si O O O O Si O O O O O Si O O Hf O O O O O O O O Hf Hf O Hf O O Hf O O O O O O O O O Hf Hf Hf Hf Hf Hf Hf O Hf O O O O O Hf Hf Hf Hf O O O Hf O O O Hf O O O Hf O O O O O Hf Hf O O O O Hf O Hf O O Zr O O O W O O O Zr O O W O O Zr W O Zr W O O O W O Zr O O O O O O O O O Zr O O O O O O W", "tags": "001010011000010001111111000001010000111000110110110101100110010001101110211221221112112121212112221212111221111211212211222211222212122112121221111111111111111111111111111111111111111111", "positions_angstrom": [[4.132, 8.754, 6.074], [2.688, 8.373, 5.372], [0.296, 10.472, 12.509], [7.721, 10.191, 6.435], [7.226, 6.967, 12.555], [3.812, 10.216, 6.682], [1.936, 1.716, 6.192], [4.809, 1.871, 10.335], [3.435, 10.035, 15.056], [5.612, 3.394, 6.786], [0.353, 2.418, 8.282], [10.269, 0.332, 6.788], [8.254, 7.881, 8.609], [9.91, 3.051, 10.429], [8.756, 3.938, 8.044], [3.432, 5.638, 8.492], [9.342, 2.672, 8.876], [2.154, 2.641, 10.373], [1.879, 7.653, 12.432], [7.541, 2.704, 10.096], [3.379, 7.264, 11.953], [6.005, 3.911, 11.299], [5.34, 8.87, 16.84], [1.127, 6.899, 10.032], [0.407, 1.832, 6.744], [3.043, 1.366, 8.462], [9.001, 9.326, 8.592], [4.945, 4.82, 6.363], [0.233, 7.231, 5.694], [0.426, 9.382, 11.3], [9.237, 6.753, 6.132], [3.556, 7.352, 10.32], [8.638, 3.799, 6.418], [2.546, 6.866, 9.117], [3.883, 5.871, 6.937], [1.753, 7.31, 6.219], [0.692, 7.776, 11.353], [3.161, 2.985, 15.588], [2.947, 0.112, 10.958], [9.83, 2.774, 5.917], [2.514, 5.866, 6.042], [5.71, 3.415, 8.39], [1.189, 4.102, 12.276], [2.652, 4.359, 12.996], [7.04, 8.724, 6.216], [4.545, 2.455, 14.921], [1.102, 10.239, 13.91], [8.46, 1.379, 8.398], [5.89, 2.955, 9.903], [0.523, 1.511, 12.127], [4.424, 7.41, 6.962], [8.398, 6.561, 11.46], [5.634, 8.903, 5.412], [7.672, 3.522, 11.525], [0.839, 2.836, 11.262], [9.16, 6.843, 7.755], [8.917, 5.226, 5.704], [3.182, 1.378, 10.088], [7.966, 7.232, 10.057], [3.354, 1.25, 6.893], [6.888, 8.104, 7.738], [9.824, 7.096, 11.921], [7.098, 3.296, 6.121], [4.581, 2.198, 6.382], [8.854, 0.055, 7.548], [2.059, 1.77, 15.482], [5.582, 6.928, 20.953], [1.863, 7.658, 7.839], [8.415, 4.94, 11.553], [7.614, 2.509, 12.79], [1.96, 0.169, 15.21], [8.114, 7.74, 5.469], [9.135, 1.557, 26.574], [6.688, 1.509, 21.186], [8.096, 5.125, 23.018], [6.326, 1.555, 26.624], [9.136, 5.059, 26.571], [9.809, 0.737, 18.264], [1.396, 3.306, 24.812], [3.891, 8.556, 26.575], [5.428, 10.191, 20.686], [1.465, 2.112, 18.922], [9.496, 6.61, 19.04], [10.43, 10.304, 26.2], [7.243, 10.438, 17.384], [4.01, 3.224, 22.402], [3.886, 1.562, 26.57], [2.343, 3.339, 21.101], [7.763, 1.556, 25.101], [5.21, 4.897, 22.34], [3.927, 6.805, 24.615], [2.725, 10.379, 21.046], [9.142, 8.558, 26.574], [1.423, 8.892, 18.946], [3.794, 8.395, 18.976], [3.883, 5.059, 26.575], [6.325, 5.055, 26.625], [3.921, 3.313, 24.615], [4.227, 6.83, 22.515], [5.18, 6.806, 26.2], [6.736, 8.604, 21.21], [2.515, 5.057, 25.099], [9.159, 3.313, 22.54], [9.388, 6.728, 22.476], [1.474, 8.686, 21.314], [6.646, 3.306, 24.811], [10.433, 6.806, 26.196], [5.881, 4.638, 18.991], [8.0, 6.655, 17.83], [0.051, 1.618, 22.807], [7.936, 10.34, 21.091], [9.172, 3.305, 24.617], [1.672, 5.279, 21.089], [1.439, 1.465, 21.344], [7.763, 5.056, 25.1], [4.148, 10.303, 22.492], [9.175, 10.305, 24.616], [1.076, 5.057, 26.622], [0.012, 4.867, 22.232], [9.386, 10.326, 22.503], [1.076, 1.555, 26.628], [6.332, 8.558, 26.626], [6.649, 10.305, 24.808], [5.175, 3.306, 26.198], [6.203, 4.538, 14.0], [5.292, 1.518, 22.701], [6.651, 6.808, 24.814], [5.183, 10.304, 26.199], [1.399, 10.307, 24.812], [3.926, 10.303, 24.617], [8.031, 8.402, 22.838], [9.176, 6.808, 24.614], [7.608, 3.386, 21.196], [2.518, 8.557, 25.1], [2.512, 1.557, 25.101], [2.755, 1.543, 22.956], [2.768, 5.119, 22.896], [1.402, 6.808, 24.806], [2.57, 5.636, 19.094], [10.426, 3.305, 26.201], [0.034, 8.52, 22.736], [7.768, 8.556, 25.102], [1.082, 8.555, 26.623], [2.772, 8.652, 22.982], [4.991, 2.929, 18.472], [1.268, 10.054, 16.578], [8.183, 6.55, 20.738], [3.455, 5.715, 12.524], [7.714, 1.668, 17.34], [4.585, 0.724, 18.309], [3.534, 3.348, 17.133], [0.294, 6.936, 20.765], [5.34, 2.62, 13.166], [9.382, 8.625, 19.027], [7.024, 9.308, 14.835], [10.392, 2.874, 18.952], [8.435, 1.44, 15.611], [3.086, 7.078, 16.71], [7.494, 8.316, 16.854], [6.58, 6.261, 14.141], [2.589, 4.216, 14.642], [7.797, 0.512, 13.968], [5.104, 9.516, 18.506], [5.193, 7.144, 14.734], [4.935, 2.731, 20.566], [4.448, 8.282, 12.599], [10.461, 9.614, 17.873], [0.094, 4.644, 19.322], [6.532, 5.104, 20.77], [9.394, 9.038, 16.508], [7.786, 6.628, 15.355], [9.918, 2.418, 20.602], [5.328, 8.634, 22.733], [6.656, 8.643, 19.046], [0.56, 6.884, 17.733], [6.33, 2.628, 16.82], [9.212, 10.322, 12.903], [9.121, 3.039, 17.634], [4.996, 9.303, 14.186], [3.614, 3.15, 12.517], [0.234, 10.327, 20.97], [7.997, 1.544, 22.943], [5.804, 0.569, 13.336], [7.046, 1.855, 19.113], [2.776, 7.009, 21.154], [2.326, 7.176, 18.217]]}, "structure_after_r2SCAN": {"cell_angstrom": [10.5, 10.5, 32.0], "elements": "Si O Si O O O O O O Si O O Si O O O Si O O O Si O O O Si O O O O O Si O Si Si Si Si Si Si O O O O O Si Si O O O Si O O Si O Si Si O O Si O Si O O O O Si O O O O O Si O O Hf O O O O O O O O Hf Hf O Hf O O Hf O O O O O O O O O Hf Hf Hf Hf Hf Hf Hf O Hf O O O O O Hf Hf Hf Hf O O O Hf O O O Hf O O O Hf O O O O O Hf Hf O O O O Hf O Hf O O Zr O O O W O O O Zr O O W O O Zr W O Zr W O O O W O Zr O O O O O O O O O Zr O O O O O O W", "tags": "001010011000010001111111000001010000111000110110110101100110010001101110211221221112112121212112221212111221111211212211222211222212122112121221111111111111111111111111111111111111111111", "positions_angstrom": [[4.132, 8.754, 6.074], [2.688, 8.373, 5.372], [0.291, 10.563, 12.304], [7.721, 10.191, 6.435], [7.145, 7.001, 12.45], [3.812, 10.216, 6.682], [1.936, 1.716, 6.192], [4.784, 1.907, 10.368], [3.298, 10.22, 14.881], [5.612, 3.394, 6.786], [0.353, 2.418, 8.282], [10.269, 0.332, 6.788], [8.254, 7.881, 8.609], [9.884, 3.132, 10.392], [8.756, 3.938, 8.044], [3.432, 5.638, 8.492], [9.342, 2.672, 8.876], [2.15, 2.779, 10.272], [1.86, 7.741, 12.393], [7.517, 2.693, 10.101], [3.362, 7.391, 11.891], [5.996, 3.986, 11.243], [5.205, 9.141, 16.482], [1.136, 6.855, 10.042], [0.407, 1.832, 6.744], [3.043, 1.366, 8.462], [9.001, 9.326, 8.592], [4.945, 4.82, 6.363], [0.233, 7.231, 5.694], [0.419, 9.402, 11.159], [9.237, 6.753, 6.132], [3.544, 7.475, 10.262], [8.638, 3.799, 6.418], [2.546, 6.866, 9.117], [3.883, 5.871, 6.937], [1.753, 7.31, 6.219], [0.674, 7.803, 11.306], [3.028, 3.119, 15.411], [2.813, 0.278, 11.046], [9.83, 2.774, 5.917], [2.514, 5.866, 6.042], [5.71, 3.415, 8.39], [1.162, 4.247, 12.15], [2.621, 4.506, 12.862], [7.04, 8.724, 6.216], [4.395, 2.506, 14.796], [0.938, 10.326, 13.788], [8.46, 1.379, 8.398], [5.873, 2.967, 9.897], [0.533, 1.624, 12.03], [4.424, 7.41, 6.962], [8.387, 6.588, 11.444], [5.634, 8.903, 5.412], [7.65, 3.573, 11.489], [0.841, 2.953, 11.172], [9.16, 6.843, 7.755], [8.917, 5.226, 5.704], [3.133, 1.453, 10.093], [7.957, 7.222, 10.037], [3.354, 1.25, 6.893], [6.888, 8.104, 7.738], [9.802, 7.154, 11.909], [7.098, 3.296, 6.121], [4.581, 2.198, 6.382], [8.854, 0.055, 7.548], [1.886, 1.943, 15.29], [5.438, 7.216, 20.656], [1.863, 7.658, 7.839], [8.422, 4.97, 11.568], [7.562, 2.573, 12.757], [1.825, 0.335, 15.032], [8.114, 7.74, 5.469], [8.981, 1.85, 26.246], [6.548, 1.799, 20.874], [7.94, 5.413, 22.694], [6.172, 1.848, 26.296], [8.982, 5.352, 26.243], [9.603, 1.011, 18.013], [1.242, 3.599, 24.484], [3.737, 8.849, 26.247], [5.283, 10.489, 20.364], [1.311, 2.344, 18.618], [9.373, 6.848, 18.76], [10.276, 10.597, 25.872], [7.014, 10.676, 17.137], [3.865, 3.514, 22.076], [3.732, 1.855, 26.242], [2.203, 3.628, 20.778], [7.609, 1.85, 24.773], [5.044, 5.192, 22.038], [3.773, 7.098, 24.287], [2.572, 10.673, 20.738], [8.988, 8.851, 26.246], [1.28, 9.153, 18.753], [3.67, 8.73, 18.599], [3.729, 5.352, 26.247], [6.171, 5.348, 26.297], [3.767, 3.606, 24.287], [4.066, 7.136, 22.183], [5.026, 7.099, 25.873], [6.582, 8.894, 20.891], [2.36, 5.35, 24.771], [9.016, 3.603, 22.216], [9.238, 7.012, 22.16], [1.318, 8.972, 21.0], [6.492, 3.6, 24.483], [10.279, 7.099, 25.868], [5.781, 4.948, 18.686], [7.871, 6.885, 17.594], [-0.097, 1.909, 22.494], [7.789, 10.625, 20.781], [9.018, 3.598, 24.289], [1.532, 5.563, 20.759], [1.291, 1.759, 21.024], [7.609, 5.35, 24.772], [4.002, 10.6, 22.166], [9.021, 10.598, 24.289], [0.922, 5.35, 26.294], [-0.139, 5.138, 21.898], [9.238, 10.621, 22.18], [0.922, 1.848, 26.3], [6.178, 8.851, 26.298], [6.495, 10.598, 24.481], [5.021, 3.6, 25.87], [6.102, 4.59, 13.942], [5.141, 1.813, 22.39], [6.497, 7.101, 24.486], [5.029, 10.598, 25.871], [1.245, 10.6, 24.484], [3.772, 10.596, 24.29], [7.873, 8.682, 22.515], [9.022, 7.101, 24.286], [7.472, 3.673, 20.875], [2.364, 8.85, 24.773], [2.358, 1.85, 24.773], [2.603, 1.841, 22.632], [2.603, 5.436, 22.562], [1.248, 7.101, 24.479], [2.431, 5.908, 18.752], [10.272, 3.598, 25.873], [-0.125, 8.818, 22.419], [7.613, 8.85, 24.774], [0.928, 8.848, 26.296], [2.63, 8.927, 22.654], [4.935, 3.226, 18.172], [1.133, 10.269, 16.428], [8.046, 6.817, 20.438], [3.469, 5.836, 12.42], [7.611, 1.891, 17.045], [4.463, 1.021, 17.988], [3.395, 3.557, 16.936], [0.152, 7.199, 20.489], [5.265, 2.691, 13.079], [9.236, 8.88, 18.834], [7.026, 9.36, 14.627], [10.254, 3.139, 18.631], [8.381, 1.538, 15.395], [2.897, 7.388, 16.394], [7.377, 8.52, 16.567], [6.504, 6.315, 14.04], [2.508, 4.381, 14.498], [7.784, 0.582, 13.731], [5.013, 9.832, 18.152], [5.165, 7.235, 14.698], [4.811, 3.037, 20.259], [4.429, 8.394, 12.553], [10.295, 9.87, 17.684], [-0.026, 4.913, 18.998], [6.39, 5.395, 20.483], [9.256, 9.293, 16.308], [7.789, 6.683, 15.163], [9.772, 2.713, 20.287], [5.18, 8.937, 22.415], [6.501, 8.886, 18.743], [0.42, 7.237, 17.464], [6.274, 2.905, 16.506], [9.159, 10.461, 12.583], [8.984, 3.308, 17.319], [4.915, 9.421, 14.15], [3.572, 3.286, 12.409], [0.083, 10.627, 20.653], [7.848, 1.836, 22.618], [5.752, 0.65, 13.274], [6.911, 2.128, 18.819], [2.643, 7.311, 20.784], [2.2, 7.483, 17.933]]}, "run_times": ["melt and quench of 2 cells with the learned potential PET-MAD, 64 runs (186 atoms): 4,592 to 6,851 s each on 4 vCPUs (AMD EPYC).", "r²SCAN relaxation, 128 runs (186 atoms): 148 to 1,033 s each on 16 vCPUs (AMD EPYC, Intel Xeon).", "HSE06 single point, 4 runs (186 atoms): 611 to 1,264 s each on 16 vCPUs (AMD EPYC, Intel Xeon)."]}